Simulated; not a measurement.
{"formula": "TiCr2B4", "space_group": "Immm", "property": "electric field gradients and quadrupole couplings", "method": {"name": "r²SCAN", "program": "dft", "known_error": "In our tests on 74 crystals, none a known magnet or with a U, 83 quadrupole couplings lay typically 10% from the measured ones, but small ones can be far off, and in four salts with nearly degenerate d orbitals Fe's Mössbauer splittings were mostly 1.6 to 3 times too large."}, "notes": ["The gradients are for atoms at rest. Vzz is the tensor's principal value of largest size. A coupling is the size of eQVzz/h, for the isotope's tabulated quadrupole moment Q (Stone, IAEA, INDC(NDS)-0833, 2021). A site's number counts its element's sites in the structure's order.", "The gradients are those of the magnetic state, whose order, uneven filling of the orbitals or slight distortion can give a site a gradient or an asymmetry that the structure's symmetry forbids. Where it makes a site's atoms differ, the largest is given. An NQR line leaves out the hyperfine field of that order, which would split it.", "The remaining notes are on the crystal's structure and ground state.", "r²SCAN puts the magnetic metals Cr, Fe and Co too low in energy beside many of their compounds, so one that has been made can seem unstable, most of all where that element is among its competing phases.", "r²SCAN can give a metal moments that are too large, or that the real one lacks, and can choose the wrong order."], "caution": "Some of these results are doubtful; see the notes after them.", "values": {"sites": {"Ti": {"Vzz_1e21_V_per_m2": -1.33, "asymmetry": 0.46, "isotope": "49Ti", "quadrupole_coupling_size_MHz": 7.92, "highest_NQR_line_MHz": 1.66}, "Cr": {"Vzz_1e21_V_per_m2": -2.26, "asymmetry": 0.45, "isotope": "53Cr", "quadrupole_coupling_size_MHz": 8.2, "highest_NQR_line_MHz": 4.24}, "B1": {"Vzz_1e21_V_per_m2": -0.06, "asymmetry": 0.41, "Vzz_axis": "at 46° to its shortest bond (to B)", "isotope": "11B", "quadrupole_coupling_size_MHz": 0.058, "highest_NQR_line_MHz": 0.03}, "B2": {"Vzz_1e21_V_per_m2": 0.17, "asymmetry": 0.39, "Vzz_axis": "at 74° to its shortest bond (to B)", "isotope": "11B", "quadrupole_coupling_size_MHz": 0.167, "highest_NQR_line_MHz": 0.085}}}, "structure": {"cell": {"a": 2.972, "b": 3.097, "c": 12.979}, "sites": [["Ti", "2a", 0, 0, 0], ["Cr", "4j", 0.5, 0, 0.1873], ["B", "4i", 0, 0, 0.4317], ["B", "4j", 0.5, 0, 0.3593]], "relaxed_in": "r²SCAN", "starting_structure": "a calculated one from the Alexandria database"}, "ground_state": {"method": "r²SCAN", "program": "dft", "energy_above_hull_meV_per_atom": 55, "magnetic_order": "antiferromagnetic"}, "notes_on_the_results": {"notes": ["By Löwdin's projections, B1's p orbital along the axis of Vzz holds 0.89 electrons, and the two across it 0.89 each on average; B2's p orbital along the axis of Vzz holds 0.90 electrons, and the two across it 0.89 each on average. These counts move charge from anions to cations, so they compare only between sites with like neighbours, and to about 0.03 electron. In our tests an imbalance of under 0.2 electron followed the gradient poorly.", "At Ti and Cr, a coarser mesh of k-points may change the gradient by up to a quarter, or by 0.04 × 10²¹ V/m² where it is small.", "The remaining notes are on the crystal's structure and ground state.", "In its magnetic order, a distortion strains the crystal by up to 0.3%, which is averaged out in the structure that is given."]}, "run_times": {"this_property": ["r²SCAN single point with electric field gradients, 2 runs (14 atoms, spin-polarised): 31 s (768 k-points) and 58 s (1,617 k-points) on 16 vCPUs (AMD EPYC).", "r²SCAN single point (14 atoms, 768 k-points, spin-polarised): 58 s on 16 vCPUs (AMD EPYC).", "Together these used 39 vCPU-minutes."]}}